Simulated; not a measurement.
{"formula": "Co2Mn3Cr3O16", "space_group": "Cm", "property": "band gap", "method": {"name": "HSE06, without phonons or spin–orbit coupling", "program": "dft", "known_error": "In our tests on 44 magnetic insulators of 3d metals, HSE06 missed the measured gap, mostly an edge of absorption, by 0.7 eV on average, and was usually too wide."}, "notes": ["The least direct gap is taken within one spin.", "HSE06 can hold up moments and open a false gap in a compound that is really a metal, as many with one d electron or a mixed valence are.", "Coordinates of k are in the reciprocal axes of the conventional cell.", "The remaining notes are on the crystal's structure and ground state.", "r²SCAN+U can choose the wrong magnetic order, or give one to a crystal that really has none."], "caution": "The crystal's structure or ground state is in some doubt; see the notes after the results.", "structure": {"cell": {"a": 9.849, "b": 5.683, "c": 8.542, "beta": 90.41}, "sites": [["Co", "2a", 0, 0, 0], ["Co", "2a", 0.3355, 0, 0.5025], ["Mn", "2a", 0.4959, 0, 0.2332], ["Mn", "4b", 0.0791, 0.2459, 0.7286], ["Cr", "2a", 0.8283, 0, 0.7188], ["Cr", "4b", 0.2458, 0.2536, 0.2204], ["O", "2a", 0.0011, 0, 0.612], ["O", "2a", 0.1445, 0, 0.8581], ["O", "2a", 0.1953, 0, 0.3593], ["O", "2a", 0.3332, 0, 0.1146], ["O", "2a", 0.4933, 0, 0.6185], ["O", "2a", 0.6622, 0, 0.8354], ["O", "2a", 0.6643, 0, 0.3389], ["O", "2a", 0.8393, 0, 0.1265], ["O", "4b", 0.0839, 0.2446, 0.1227], ["O", "4b", 0.2525, 0.2474, 0.6196], ["O", "4b", 0.405, 0.2167, 0.3615], ["O", "4b", 0.4266, 0.2867, 0.8576]], "relaxed_in": "r²SCAN+U (U = 2.3 eV on Co, 1.7 eV on Mn and 1 eV on Cr)", "starting_structure": "a calculated one from the Materials Project"}, "values": {"band_gap_eV": 0.08, "gap_type": "indirect", "valence_top_at": "zone-boundary point k = (1, 0, −0.5)", "conduction_bottom_at": "Γ", "least_direct_gap_eV": 0.46, "least_direct_gap_at": "zone-boundary point k = (0.5, 0.5, 0)", "sizes_of_the_largest_moments_within_atomic_spheres_μB": {"Mn": 2.69, "Cr": 1.7, "Co": 0.84, "O": 0.23}}, "ground_state": {"method": "r²SCAN+U", "program": "dft", "energy_above_hull_meV_per_atom": 145, "band_gap_eV": 0.0, "magnetic_order": "ferrimagnetic", "kind_of_order_is_decided_in_this_method": false}, "notes_on_the_results": {"notes": ["Both edges belong to the majority spin.", "The remaining notes are on the crystal's structure and ground state.", "The magnetic order is undecided, since the lowest states are too close to rank with confidence.", "The crystal comes out as a metal with its U, which suits insulators: a U favours moments, and an order of charges or orbitals that would open a gap can be missed."]}, "run_times": {"this_property": ["HSE06 single point with band energies, 3 runs (24 atoms, 64 k-points, spin-polarised): from 3.0 min (bands at 7 k-points) to 3.6 min (bands at 8 k-points) on 16 vCPUs (AMD EPYC), summing to 10 min.", "PBEsol+U single point, 7 runs (24 atoms, 16 k-points, spin-polarised): 16 to 31 s each on 4 vCPUs (Intel Xeon), summing to 2.8 min.", "PBEsol+U search for the lowest filling of the orbitals (24 atoms, 16 k-points, spin-polarised, light settings): 3.7 min on 4 vCPUs (Intel Xeon).", "Together these used 3.1 vCPU-hours."]}}